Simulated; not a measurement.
{"formula": "CuReF6", "space_group": "P-1", "property": "electric field gradients and quadrupole couplings", "method": {"name": "r²SCAN", "program": "dft", "known_error": "In our tests on 74 crystals, none a known magnet or with a U, 83 quadrupole couplings lay typically 10% from the measured ones, but small ones can be far off, and in four salts with nearly degenerate d orbitals Fe's Mössbauer splittings were mostly 1.6 to 3 times too large."}, "notes": ["The gradients are for atoms at rest. Vzz is the tensor's principal value of largest size. A coupling is the size of eQVzz/h, for the isotope's tabulated quadrupole moment Q (Stone, IAEA, INDC(NDS)-0833, 2021). A site's number counts its element's sites in the structure's order. The gradients are calculated with harder PAW data than usual, which can change the gradients at elements other than Re by about a tenth.", "Spin–orbit coupling is left out, which can move the gradients at and beside Re. In our tests it moved some heavy elements' by next to nothing, and Bi's in Bi₂Se₃ by over half.", "The gradients are those of the magnetic state, whose order, uneven filling of the orbitals or slight distortion can give a site a gradient or an asymmetry that the structure's symmetry forbids. Where it makes a site's atoms differ, the largest is given. An NQR line leaves out the hyperfine field of that order, which would split it.", "The remaining notes are on the crystal's structure and ground state.", "The magnetic orders were compared without spin–orbit coupling, which is strong on Re, and can change which is lowest.", "r²SCAN can choose the wrong magnetic order, or give one to a crystal that really has none."], "caution": "The crystal's structure or ground state is in some doubt; see the notes after the results.", "values": {"sites": {"Cu": {"Vzz_1e21_V_per_m2": -21.0, "asymmetry": 0.04, "isotope": "63Cu", "quadrupole_coupling_size_MHz": 112, "highest_NQR_line_MHz": 56.0}, "Re": {"Vzz_1e21_V_per_m2": -13.5, "asymmetry": 0.28, "Vzz_axis": "at 15° to its shortest bond (to F)", "isotope": "187Re", "quadrupole_coupling_size_MHz": 636, "highest_NQR_line_MHz": 188}, "F1": {"Vzz_1e21_V_per_m2": 13.4, "asymmetry": 0.43}, "F2": {"Vzz_1e21_V_per_m2": 12.9, "asymmetry": 0.4}, "F3": {"Vzz_1e21_V_per_m2": 11.9, "asymmetry": 0.17}}}, "structure": {"cell": {"a": 4.949, "b": 5.03, "c": 5.38, "alpha": 63.91, "beta": 89.75, "gamma": 61.32}, "sites": [["Cu", "1a", 0, 0, 0], ["Re", "1f", 0.5, 0, 0.5], ["F", "2i", 0.1162, 0.1386, 0.2507], ["F", "2i", 0.248, 0.1469, 0.745], ["F", "2i", 0.4174, 0.4652, 0.2662]], "relaxed_in": "r²SCAN", "starting_structure": "a calculated one from the Alexandria database"}, "ground_state": {"method": "r²SCAN", "program": "dft", "energy_above_hull_meV_per_atom": 0, "magnetic_order": "antiferromagnetic"}, "notes_on_the_results": {"notes": ["By Löwdin's projections, Re's d orbitals hold 4.59 electrons, and dxy + dx²−y² − (dxz + dyz)/2 − dz² is −0.05, with z along the axis of Vzz. These counts move charge from anions to cations, so they compare only between sites with like neighbours, and to about 0.03 electron. A positive imbalance makes Vzz more positive, but uneven p orbitals, which aren't counted, often outweigh it.", "The remaining notes are on the crystal's structure and ground state.", "The crystal's relaxation began in space group R-3 with 8 atoms in the primitive cell, and didn't keep that symmetry.", "Without a U, the gap in r²SCAN of a compound with moments on an open d shell can be several times too narrow."]}, "run_times": {"this_property": ["r²SCAN single point with electric field gradients (16 atoms, 192 k-points, spin-polarised, 800 eV cutoff): 51 s on 16 vCPUs (Intel Xeon).", "r²SCAN single point (16 atoms, 192 k-points, spin-polarised): 29 s on 16 vCPUs (Intel Xeon).", "Together these used 21 vCPU-minutes."]}}